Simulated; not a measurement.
{"formula": "W5RuIr4", "space_group": "P4/mmm", "property": "Mössbauer parameters", "of": {"nucleus": "193Ir"}, "method": {"name": "r²SCAN", "program": "dft", "known_error": "These runs use's own PAW data, which differ from the ground state's."}, "notes": ["Spin–orbit coupling is left out, which can move the gradients at and beside W and Ir. In our tests it moved some heavy elements' by next to nothing, and Bi's in Bi₂Se₃ by over half."], "values": {"sites": {"Ir1": {"isomer_shift_mm_per_s": 0.77, "quadrupole_splitting_mm_per_s": -0.72, "Vzz_1e21_V_per_m2": -4.67, "asymmetry": 0, "Vzz_axis": "along c"}, "Ir2": {"isomer_shift_mm_per_s": 0.77, "quadrupole_splitting_mm_per_s": -0.57, "Vzz_1e21_V_per_m2": -3.72, "asymmetry": 0, "Vzz_axis": "along c"}}, "mean_isomer_shift_mm_per_s": 0.77}, "structure": {"cell": {"a": 2.762, "c": 19.467}, "sites": [["W", "1a", 0, 0, 0], ["W", "2g", 0, 0, 0.2007], ["W", "2g", 0, 0, 0.4017], ["Ru", "1d", 0.5, 0.5, 0.5], ["Ir", "2h", 0.5, 0.5, 0.1003], ["Ir", "2h", 0.5, 0.5, 0.3001]], "relaxed_in": "r²SCAN", "starting_structure": "a calculated one from the Alexandria database"}, "ground_state": {"method": "r²SCAN", "program": "dft", "energy_above_hull_meV_per_atom": 44, "magnetic_order": "none"}, "notes_on_the_results": {"notes": ["The parameters are for atoms at rest. Velocities are for the γ ray of 73 keV. The splitting has the sign of eQVzz, for the ground level's tabulated quadrupole moment Q of +751 mb (Stone, IAEA, INDC(NDS)-0833, 2021). A site's number counts its element's sites in the structure's order.", "By Löwdin's projections in the DFT code, Ir1's d orbitals hold 7.87 electrons, and dxy + dx²−y² − (dxz + dyz)/2 − dz² is +0.03, with z along the axis of Vzz; Ir2's d orbitals hold 7.88 electrons, and dxy + dx²−y² − (dxz + dyz)/2 − dz² is +0.02, with z along the axis of Vzz. These counts move charge from anions to cations, so they compare only between sites with like neighbours, and to about 0.03 electron. A positive imbalance makes Vzz more positive, but uneven p orbitals, which aren't counted, often outweigh it.", "The isomer shift is against Ir metal, from the density at the nucleus by a straight line that is fitted to the measured shifts of 7 sites. So few sites make the known error itself unsure, and five of them are complex ions, which we calculated in salts of our own choice."]}, "run_times": {"this_property": ["r²SCAN single point with electric field gradients (10 atoms, 2,646 k-points): 64 s on 4 vCPUs (Intel Xeon).", "r²SCAN single point with electric field gradients on a coarser k-mesh as a check (10 atoms, 1,296 k-points): 36 s on 4 vCPUs (Intel Xeon).", "r²SCAN single point (10 atoms, 676 k-points): 27 s on 4 vCPUs (Intel Xeon).", "Together these used 8.5 vCPU-minutes."]}}